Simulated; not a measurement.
{"what": "Modifying a surface, as before an etch: N replaced by 3 Cl, on a rearranged form of bare β-Si₃N₄(0001)", "coverage": "6 exchanges in the cell, which is 4.0 per nm², or 2 for each (1×1) cell of the unreconstructed face", "series": "The coverage changes, through 1, 2, 3, 4 and 6 in the cell.", "method": "Plane-wave PAW DFT in our DFT code, with a smooth cutoff centred on 570 eV, a Γ-centred 2×2 mesh, a dipole correction, and Gaussian smearing of 0.02 eV, extrapolated to zero. Slabs and gases were relaxed in r²SCAN+rVV10. RPBE, rev-vdW-DF2 and HSE06 are single points on the r²SCAN+rVV10 structures and lattice, and of those only rev-vdW-DF2 has dispersion. The cell keeps the untreated lattice, so a modified layer can be strained. Energies have no zero-point, thermal or spin–orbit terms, and none is a barrier. Each slab's energy had a search for lower electronic states, spin-polarised ones included (a lighter one in HSE06). Each gas is the lowest of a few shapes, in each functional's own lowest spin, which needn't be the measured ground state.", "starting_surface": "H₁₈N₆₀Si₄₅, over 149.9 Å². The slab was cut from the bulk crystal, with five atomic planes. Its lowest layers are held at the bulk's places, and their cut bonds are capped with H. Its top was annealed with the learned potential PET-MAD-S 1.6, and r²SCAN+rVV10 then chose among several forms. This is the cleaved face, whose threefold Si and twofold N atoms have states in the gap. The crystal's own narrow channels run straight through the slab, to its held back. All that, and any count in its name, describes the surface as it was first made. A further search with nothing added, on learned potentials and then in DFT, found a rearranged form, which is the start here. Its energy against the first, in eV a cell, is -1.51 in r²SCAN+rVV10, -1.93 in RPBE and -1.71 in rev-vdW-DF2. Back bonds broken: 3 Si–N. New ones: 9 Si–N. Pairs of tetrahedra that share an edge, which may be unusually reactive: 9, against 0 at first. Atoms other than H, N, O, S and halogens that lie over 1.2 Å from the first places that they best match: 3 Si (up to 2.2 Å). A real surface needn't have this form.", "search": "Basin hopping with short anneals, on the learned potentials PET-MAD-XS and PET-MAD-S (1.6), which have no spin, tried 25,403 structures, with the added atoms on the surface, in its bonds and beneath it. From the lowest, 200 more were tried on another learned potential. The lowest from a search that began on the surface as it was first made was a start and a candidate too. The lowest structures with other added elements were also tried here, first on a learned potential. The surface's own atoms could move, but none was added or lost beyond the exchange, which fixes only the net composition. A structure didn't count if a molecule had come off, if two like added atoms had bonded, if one lay among the held atoms, or if it stood over 6 Å above the starting top. DFT calculated 22 of them and relaxed 14, with PET-MAD-S choosing the optimiser's steps. The lowest in this cell needn't be the real surface's form, nor one that it can reach.", "known_errors": "This surface's values haven't been checked against measurements. On elemental metals, r²SCAN+rVV10 overbound 14 measured adatoms by a mean 12% of their bonds (0.41 eV), and RPBE erred by 5%. Against nine measured enthalpies of reactions among main-group gases, the bare electronic energies were off by a mean 2% (0.16 eV) in r²SCAN+rVV10, 8% in RPBE, 5% in rev-vdW-DF2 and 2% in HSE06. Against four of tungsten's fluorides, which also lack spin–orbit coupling, r²SCAN+rVV10 overbound by a mean 7% (0.9 eV). Removal energies haven't been checked against measurements, and aren't etch rates. They can jump by several eV between coverages, with how well the hole heals. Of about 1,600 whose remaining atoms another calculation also reached, a fifth were over 10% lower with the rest in its lowest known form. RPBE's removal energies can be far below the others'. In one test each on Si, TiN and HfO₂, relaxing the slabs in RPBE at its own volume raised them by 1, 5 and 19% (up to 0.65 eV), which closed under a fifth of that difference. A second search, twice as hard and from another seed, ended over 0.05 eV a cell above or below the first in 3 of 78 plain overlayers, and in 33 of 76 rebuilt layers. Those 33 differed by a median 3% of the mean reaction energy (0.04 eV), and four by over 10%. On the same structures and one k-point, VASP differed from our DFT code by a mean 0.7% in both 173 reaction energies (0.01 eV) and 100 removal energies (0.03 eV). Lower structures can still have been missed. A rebuilt layer's shift of levels depends on the structure that its search ended in, which all the methods share. In 76 such layers a second search moved it by a mean 22% (0.24 eV) in r²SCAN+rVV10, and by up to 2 eV, with a change of sign. It moved 78 plain overlayers' shifts by a mean 4%, and seven of those by 0.05 to 0.5 eV.", "lowest_structure_in_r²SCAN+rVV10": "Back bonds broken in the cell, besides those of the atoms that were exchanged: 5. Added atoms that lie beneath a neighbour: 0. Atoms other than H, N, O, S and halogens that lie over 1.2 Å from the starting places that they best match: 6 Si (up to 4.9 Å; 2 lifted by over 1.5 Å, and at most 3.1). New bonds among the surface's own atoms: 8 Si–N. These changes count from the rearranged start. Of the back bonds of the surface as it was first made it breaks fewer (1), so some may only undo that rearrangement.", "reaction_energies_eV (negative is downhill)": [{"reaction": "N(surface) + 3 HCl(g) → 3 Cl(surface) + NH₃(g)", "mean_from_the_starting_surface": {"r²SCAN+rVV10": -3.8, "RPBE": -2.5, "rev-vdW-DF2": -3.45, "HSE06": -3.31}, "methods_on_its_sign": "they agree", "mean_from_4_to_6_in_the_cell": {"r²SCAN+rVV10": -0.64, "RPBE": 0.64, "rev-vdW-DF2": -0.58, "HSE06": -0.03}}, {"reaction": "N(surface) + 3/2 Cl₂(g) → 3 Cl(surface) + 1/2 N₂(g)", "mean_from_the_starting_surface": {"r²SCAN+rVV10": -5.69, "RPBE": -4.42, "rev-vdW-DF2": -5.19, "HSE06": -5.13}, "methods_on_its_sign": "they agree"}], "taking_off_an_atom": {"about": "The energy to take one atom of the surface into the gas, alone or with ligands from within 5 Å. PET-MAD-S ranked up to 12 unlike atoms that have enough within that reach, mostly with only their own and the nearest others, and DFT relaxed what the easiest of those left behind. That had no further search, so each value is an upper bound on its reaction's energy in this cell. A lone atom was taken from a modified site. Bonds and moves are net changes, since a like atom can drop into the hole. Only these products were tried.", "from_this_surface": [{"leaves_as": "SiCl₄(g)", "its_unpaired_electrons_in_r²SCAN+rVV10": 0, "energy_eV": {"r²SCAN+rVV10": 2.75, "RPBE": 0.97, "rev-vdW-DF2": 2.53, "HSE06": 1.98}, "methods_on_the_sign": "they agree", "bonds_cut": {"Si–N": 1, "Si–Cl": 1}, "its_ligands": "It had 3 of its 4 ligands, and took 1 from other atoms.", "atoms_tried": 9, "largest_move_of_the_rest_Å": 0.65}]}, "the_modified_layer": {"about": "All in r²SCAN+rVV10, as means over each group. For the surface's own atoms, two numbers are the values before and after the modification. Bonds are judged by distance. A back bond joins two of the starting surface's atoms, other than H and terminal groups, and counts as broken once it's 25% longer or another atom has gone into it. ICOHP (more negative for a stronger covalent bond, and not a bond energy) and the bond order ICOBI come from our DFT code's own, still provisional projection, and compare only between bonds of the same elements. Bader's charges are left out where their basins are in doubt. Löwdin's depend on the projection, and show only trends.", "added_atoms": [{"atoms": "18 Cl, bonded to 1 Si", "height_over_those_Å": 1.39, "Bader_charge_e": -0.77, "Löwdin_charge_e": -0.18, "Cl–Si": {"length_Å": 2.03, "ICOHP_eV": -7.85, "ICOBI": 0.89}}], "lowest_and_highest_added_atom_over_the_starting_top_Å": [-1.7, 3.41], "mean_distance_to_the_nearest_like_added_atom_Å": {"Cl": 3.11}, "the_surface's_atoms": [{"atoms": "12 Si, bonded to 1 Cl of the added atoms", "rise_Å": 0.13, "Bader_charge_e": [3.14, 3.16], "change_of_Löwdin_charge_e": -0.08, "back_bonds_an_atom": {"before": 3.8, "kept": 2.6, "broken": 0.2, "lost_in_the_exchange": 1.0, "new": {"N": 0.4}}, "kept_back_bonds": {"to": "N", "length_Å": [1.738, 1.727], "ICOHP_eV": [-8.17, -7.91], "ICOBI": [0.837, 0.779]}}, {"atoms": "2 lifted Si, bonded to 3 Cl of the added atoms", "rise_Å": 2.9, "Bader_charge_e": [3.07, 3.07], "change_of_Löwdin_charge_e": -0.27, "back_bonds_an_atom": {"before": 3.5, "kept": 0.5, "broken": 1.0, "lost_in_the_exchange": 2.0, "new": {"N": 0.5}}, "kept_back_bonds": {"to": "N", "length_Å": [1.624, 1.745], "ICOHP_eV": [-11.18, -7.79], "ICOBI": [1.386, 0.83]}}], "broken_back_bonds_in_the_cell": 5}, "levels_eV": {"about": "The edges are the highest filled and lowest empty levels on the mesh, from the vacuum over the top face. The whole slab's are often states of its untreated back, so the upper half's take only levels with a third or more of their weight above about the starting slab's middle, and can jump by 1 eV or more as a level crosses that share. They are a thin slab's, which may be surface states, and aren't the bulk's ionisation energy or electron affinity.", "edges": {"r²SCAN+rVV10": {"before": {"whole_slab": [-6.38, -3.11], "upper_half": [-6.38, -3.11]}, "after": {"whole_slab": [-7.39, -3.45], "upper_half": [-7.39, -3.45]}}, "HSE06": {"before": {"whole_slab": [-6.97, -2.82], "upper_half": [-6.97, -2.82]}, "after": {"whole_slab": [-8.02, -3.2], "upper_half": [-8.02, -3.2]}}}, "rise_of_the_vacuum_level_over_the_held_atoms'_potential": {"r²SCAN+rVV10": 0.81, "RPBE": 0.8, "rev-vdW-DF2": 0.72, "HSE06": 0.85}}, "other_structures": {"others_that_r²SCAN+rVV10_relaxed_to_within_0.01_to_0.2_eV_a_cell": 5, "some_with_other_sites_or_bonds (which needn't be the next lowest)": [{"r²SCAN+rVV10_energy_above_this_one_eV_a_cell": 5.94, "added_atoms": "18 Cl bonded to 1 Si. Broken bonds of the surface's own: 0."}]}, "structure": {"about": "Relaxed in r²SCAN+rVV10, in Cartesian Å, and without its 60 deepest atoms.", "cell": [[13.158, 0.0, 0.0], [-6.579, 11.395, 0.0], [0.0, 0.0, 27.0]], "added": ["Cl -3.34 6.66 12.90", "Cl 8.89 1.75 12.82", "Cl 3.61 10.22 12.31", "Cl 0.40 10.59 12.25", "Cl -3.88 9.71 12.24", "Cl 6.83 7.63 12.02", "Cl 4.54 4.75 10.90", "Cl -0.34 4.91 10.77", "Cl -1.22 8.22 10.75", "Cl 8.77 4.61 10.68", "Cl 11.45 1.67 10.63", "Cl 6.33 2.11 10.60", "Cl 1.89 6.97 9.42", "Cl -4.33 10.66 9.42", "Cl 4.50 9.90 9.37", "Cl 6.47 6.37 9.23", "Cl 0.18 10.12 9.04", "Cl 6.82 9.08 7.79"], "others": ["Si 8.72 0.07 11.66", "Si -4.35 7.84 11.58", "N 8.76 0.41 9.97", "N -4.01 7.53 9.89", "N 2.21 4.02 9.24", "Si -2.42 7.79 9.19", "Si 10.10 1.23 9.18", "Si 7.62 1.53 9.16", "Si 9.15 5.89 9.16", "Si 3.89 4.06 9.11", "Si 0.58 4.33 9.07", "N 3.92 2.37 8.77", "N -2.34 6.15 8.77", "N 8.97 2.45 8.74", "N 0.30 2.65 8.69", "Si 2.09 2.40 8.63", "N 11.05 1.04 7.66", "N 6.69 1.53 7.65", "N -2.12 8.61 7.65", "N 8.62 5.13 7.62", "N 4.46 4.79 7.61", "N 0.15 5.21 7.61", "Si 4.94 1.61 7.60", "N -2.11 3.73 7.58", "Si -1.00 2.39 7.58", "N 4.28 7.50 7.57", "N -2.15 11.36 7.54", "Si 2.56 7.36 7.54", "Si 5.39 6.23 7.53", "Si -1.12 10.02 7.52", "Si -1.56 5.36 7.51", "Si 9.33 3.54 7.51", "Si -3.84 11.16 7.50", "Si 4.11 9.19 7.49", "N 2.00 1.27 7.35", "N 2.38 9.03 7.34", "N 8.76 0.08 6.23", "N 2.18 3.78 6.20", "N -4.35 7.55 6.19", "Si 7.68 1.44 6.17", "Si 8.12 5.95 6.17", "Si 10.50 0.29 6.16", "Si 1.10 5.15 6.15", "Si -2.63 7.80 6.15", "Si 3.92 4.00 6.13", "N 6.38 6.20 6.11", "Si 1.57 9.85 6.10", "N 2.10 6.55 6.10", "N -0.17 9.95 6.08", "N 4.57 10.07 6.08", "N 4.61 2.42 6.08", "N -4.33 10.31 6.07", "N -1.94 6.23 6.07", "N 8.73 2.81 6.06", "N -0.20 2.36 6.04", "Si 7.81 8.93 6.04", "Si 1.49 2.19 6.04"]}, "beyond_DFT": {"method": "The RPA is exact exchange and the random-phase approximation's correlation on PBEsol's orbitals, in our DFT code, as single points without spin on the r²SCAN+rVV10 structures, and rSE adds renormalised single excitations. The slabs have one shifted k-point, or 2×2 where that needed a large correction, and 10 Å or more of vacuum, and the response a cutoff of 200 eV, with our DFT code's own corrections for the mesh and that cutoff. A 2×2 mesh moved three such energies by at most 2%, and six with large corrections by 1 to 22% (about 0.02 eV at most). 400 eV moved three on Si(100) by about 1%. These values haven't been checked against measurements.", "k_mesh": "1×1", "reaction": "N(surface) + 3 HCl(g) → 3 Cl(surface) + NH₃(g)", "mean_from_the_starting_surface_eV": {"RPA": -3.5, "RPA+rSE": -3.61}}, "run_times": ["r²SCAN+rVV10 relaxation of the starting surface in our DFT code, with other functionals' single points, 2 runs (123 atoms): 472 to 1,099 s each on 16 vCPUs (AMD EPYC, Intel Xeon).", "r²SCAN+rVV10 relaxations of a gas in our DFT code, with other functionals' single points, 5 runs (2 to 5 atoms): 56 to 291 s each on 8 vCPUs (AMD EPYC).", "relaxations with the treatment undone, on the learned potential PET-MAD-S (1.6): 225 s on 16 vCPUs (AMD EPYC).", "HSE06 single points in our DFT code, from r²SCAN+rVV10's states, 2 runs (123 to 130 atoms): 32 to 72 s each on one H100.", "basin hopping on the learned potentials PET-MAD-XS and PET-MAD-S (1.6), 3 runs (135 atoms): 3,893 to 4,025 s each on 16 vCPUs (AMD EPYC, Intel Xeon).", "random changes to structures, with no calculation: 11 s on 4 vCPUs (AMD EPYC).", "relaxations with a learned potential, and not DFT, 2 runs (135 atoms): 1 to 30 s each on one shared H100.", "r²SCAN+rVV10 relaxations of a coverage's candidates in our DFT code, with other functionals' single points (135 atoms): 2,490 s on 16 vCPUs (AMD EPYC).", "r²SCAN+rVV10 relaxations of the surfaces that products leave behind, in our DFT code, with other functionals' single points (130 atoms): 607 s on 16 vCPUs (AMD EPYC).", "the RPA on PBEsol's orbitals, in our DFT code, 3 runs (2 to 135 atoms): 12 to 77 s each on one H100.", "the RPA on PBEsol's orbitals, in our DFT code (4 atoms): 11 s on one H200."]}